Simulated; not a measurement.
{"formula": "La3PdO6", "space_group": "R-3", "property": "phonon spectrum", "method": {"name": "harmonic phonons by finite displacements in r²SCAN", "program": "The DFT code for the forces and phonopy 4.13 for the interpolation, with our own scripts for the force constants and sums", "known_error": "In our tests of r²SCAN on magnetic insulators, mostly with a U, the highest optical frequency at Γ, without any longitudinal shift, was typically 1% from the measured one and at worst 35% (17 crystals), and the entropy, which lacks the spins' part, up to 22% too low (4)."}, "notes": ["The force constants are from frozen waves at 4 distinct wavevectors, on a superlattice that is at least 13 Å across.", "The LO–TO splitting is from Born charges and ε∞ found by perturbation theory with PBEsol+U, on the crystal as relaxed in PBEsol+U, with a U of 3.5 eV on Pd, so the longitudinal modes and the highest frequency are less sure than the rest.", "The sums over the modes are given whether or not the crystal survives to each temperature, and leave out anharmonicity, thermal expansion and the spins' part.", "An instability between the calculated wavevectors could be missed, as could a weak one to a uniform strain.", "The Debye temperature is that of a Debye spectrum with the same mean frequency, and can lie far from the usual one, which rests on the sound waves.", "The dispersion's lines are in the reciprocal axes of the conventional cell, and run from Γ up to the wave that doubles the primitive cell. A point with * is interpolated, which is least sure for the lowest branches, and can make a real mode imaginary. At ζ = 0 the longitudinal modes have their shift for that direction.", "Wavevectors q are in the reciprocal axes of the conventional cell. After ≡ comes the shortest equivalent one.", "The remaining notes are on the crystal's structure and ground state.", "r²SCAN can choose the wrong magnetic order, or give one to a crystal that really has none."], "caution": "The crystal's structure or ground state is in some doubt; see the notes after the results.", "structure": {"cell": {"a": 10.323, "c": 10.087}, "sites": [["La", "18f", 0.0501, 0.2682, 0.168], ["Pd", "3a", 0, 0, 0], ["Pd", "3b", 0, 0, 0.5], ["O", "18f", 0.0341, 0.2124, 0.9039], ["O", "18f", 0.0437, 0.1917, 0.3971]], "relaxed_in": "r²SCAN", "starting_structure": "a calculated one from the Alexandria database"}, "values": {"has_imaginary_modes": false, "highest_frequency_cm-1": 552, "optical_frequencies_at_gamma_cm-1": [87, 92, 101, 101, 114, 114, 121, 129, 134, 134, 147, 147, 167, 174, 174, 178, 193, 193, 195, 195, 195, 212, 212, 233, 242, 249, 249, 256, 256, 275, 299, 299, 302, 311, 328, 334, 334, 339, 341, 341, 354, 354, 370, 370, 377, 399, 400, 400, 462, 462, 480, 493, 493, 495, 510, 510, 544], "frequencies_at_zone_boundary_cm-1": {"q = (1/2, 0, 1/2)": [60, 68, 68, 73, 93, 96, 102, 103, 111, 119, 125, 137, 140, 144, 149, 156, 165, 172, 177, 184, 195, 196, 204, 207, 213, 218, 223, 235, 244, 252, 259, 261, 275, 277, 297, 314, 314, 323, 326, 336, 346, 348, 359, 362, 368, 379, 388, 398, 405, 417, 439, 449, 457, 467, 501, 506, 516, 524, 536, 548], "q = (0, 1/2, 1)": [68, 72, 80, 80, 89, 94, 101, 105, 114, 118, 118, 137, 147, 149, 155, 161, 161, 172, 174, 175, 183, 188, 190, 204, 213, 220, 229, 232, 242, 246, 251, 259, 270, 279, 298, 310, 312, 332, 332, 339, 347, 353, 353, 368, 368, 379, 403, 404, 406, 416, 424, 446, 452, 496, 500, 504, 510, 530, 539, 550], "q = (0, 0, 3/2) ≡ (0, 1, 1/2)": [76, 76, 90, 90, 93, 103, 103, 104, 106, 111, 111, 135, 135, 145, 151, 167, 167, 175, 180, 180, 182, 193, 193, 193, 214, 214, 220, 223, 223, 239, 251, 251, 271, 287, 287, 308, 332, 337, 337, 349, 351, 351, 358, 364, 364, 380, 380, 413, 413, 418, 438, 452, 452, 452, 519, 519, 528, 528, 537, 545]}, "dispersion_cm-1": {"(ζ, 0, 0)": {"ζ = 0": [0, 0, 0, 87, 92, 101, 101, 114, 114, 121, 129, 134, 135, 147, 147, 167, 174, 178, 179, 193, 193, 195, 195, 211, 212, 212, 233, 242, 249, 252, 256, 256, 275, 299, 301, 302, 311, 328, 334, 339, 341, 341, 354, 354, 367, 370, 377, 387, 399, 400, 462, 462, 480, 490, 493, 495, 510, 510, 529, 544], "ζ = 3/4*": [64, 72, 78, 80, 88, 100, 101, 104, 118, 119, 129, 131, 133, 142, 153, 158, 167, 168, 179, 184, 185, 188, 199, 202, 215, 217, 227, 230, 235, 248, 254, 255, 277, 283, 291, 307, 324, 329, 335, 343, 345, 352, 360, 363, 365, 379, 395, 402, 409, 414, 422, 450, 453, 484, 501, 513, 517, 526, 533, 551], "ζ = 3/2": [68, 72, 80, 80, 89, 94, 101, 105, 114, 118, 118, 137, 147, 149, 155, 161, 161, 172, 174, 175, 183, 188, 190, 204, 213, 220, 229, 232, 242, 246, 251, 259, 270, 279, 298, 310, 312, 332, 332, 339, 347, 353, 353, 368, 368, 379, 403, 404, 406, 416, 424, 446, 452, 496, 500, 504, 510, 530, 539, 550]}, "(ζ, ζ, 0)": {"ζ = 0": [0, 0, 0, 87, 92, 101, 101, 114, 114, 121, 129, 134, 135, 147, 147, 167, 174, 178, 179, 193, 193, 195, 195, 211, 212, 212, 233, 242, 249, 252, 256, 256, 275, 299, 301, 302, 311, 328, 334, 339, 341, 341, 354, 354, 367, 370, 377, 387, 399, 400, 462, 462, 480, 490, 493, 495, 510, 510, 529, 544], "ζ = 1/3*": [52, 61, 81, 86, 93, 94, 100, 108, 113, 118, 125, 128, 139, 149, 152, 157, 167, 171, 172, 184, 187, 193, 196, 203, 210, 217, 228, 233, 244, 250, 254, 261, 272, 282, 296, 307, 316, 329, 336, 338, 342, 347, 361, 365, 370, 378, 390, 402, 409, 412, 428, 453, 454, 488, 493, 508, 514, 528, 535, 552], "ζ = 1/2": [68, 72, 80, 80, 89, 94, 101, 105, 114, 118, 118, 137, 147, 149, 155, 161, 161, 172, 174, 175, 183, 188, 190, 204, 213, 220, 229, 232, 242, 246, 251, 259, 270, 279, 298, 310, 312, 332, 332, 339, 347, 353, 353, 368, 368, 379, 403, 404, 406, 416, 424, 446, 452, 496, 500, 504, 510, 530, 539, 550]}, "(0, 0, ζ)": {"ζ = 0": [0, 0, 0, 88, 92, 101, 101, 114, 114, 121, 131, 134, 134, 147, 147, 174, 174, 178, 189, 193, 193, 195, 195, 200, 212, 212, 233, 249, 249, 256, 256, 275, 297, 299, 299, 302, 311, 334, 334, 339, 341, 341, 351, 354, 354, 370, 370, 381, 400, 400, 430, 462, 462, 493, 493, 495, 510, 510, 533, 544], "ζ = 3/4*": [59, 59, 79, 79, 82, 94, 109, 109, 114, 122, 131, 131, 135, 135, 143, 168, 177, 178, 178, 182, 182, 198, 198, 200, 219, 219, 224, 234, 234, 249, 259, 259, 285, 287, 287, 308, 325, 325, 335, 344, 351, 353, 353, 360, 360, 388, 388, 392, 409, 409, 425, 448, 448, 498, 507, 507, 516, 521, 521, 548], "ζ = 3/2": [76, 76, 90, 90, 93, 103, 103, 104, 106, 111, 111, 135, 135, 145, 151, 167, 167, 175, 180, 180, 182, 193, 193, 193, 214, 214, 220, 223, 223, 239, 251, 251, 271, 287, 287, 308, 332, 337, 337, 349, 351, 351, 358, 364, 364, 380, 380, 413, 413, 418, 438, 452, 452, 452, 519, 519, 528, 528, 537, 545]}}, "density_of_states": {"bin_width_cm-1": 40, "percent_of_modes": [0, 4, 11, 10, 12, 9, 8, 6, 11, 7, 6, 5, 5, 5]}, "mean_frequency_cm-1": 272, "mean_frequency_by_element_cm-1": {"La": 139, "Pd": 199, "O": 351}, "debye_temperature_of_the_mean_frequency_K": 522, "widest_gap_cm-1": 0, "zero_point_energy_meV_per_atom": 50.6, "vibrational_free_energy_meV_per_atom": {"50 K": 50, "100 K": 48, "200 K": 36, "298 K": 16, "600 K": -87, "1000 K": -281}, "vibrational_entropy_J_per_K_mol_atoms": {"50 K": 1.7, "100 K": 6.4, "200 K": 16.2, "298 K": 24.1, "600 K": 40.0, "1000 K": 52.4}, "isochoric_heat_capacity_J_per_K_mol_atoms": {"50 K": 3.9, "100 K": 10.2, "200 K": 18.0, "298 K": 21.2, "600 K": 23.9, "1000 K": 24.5}, "isochoric_specific_heat_at_298_K_J_per_g_K": 0.342, "mean_on_site_force_constant_N_per_m": {"La": 192, "Pd": 313, "O": 128}, "rms_displacement_along_one_axis_at_298_K_Å": {"La": 0.071, "Pd": 0.064, "O": 0.087}, "rms_displacement_along_one_axis_at_0_K_Å": {"La": 0.032, "Pd": 0.032, "O": 0.059}, "rms_displacement_by_axis_at_298_K_Å": {"La": {"c": 0.075, "perpendicular to c": 0.068}, "Pd": {"c": 0.069, "perpendicular to c": 0.061}, "O": {"c": 0.092, "perpendicular to c": 0.083}}}, "ground_state": {"method": "r²SCAN", "program": "dft", "energy_above_hull_meV_per_atom": 93, "magnetic_order": "antiferromagnetic"}, "notes_on_the_results": {"notes": ["The optical frequencies at Γ are without the shift of the longitudinal modes, which takes none above the highest.", "The zone's boundary is listed only where a wave doubles the cell. The softest mode there has 79% of its kinetic energy on La and 12% on Pd, and moves the atoms mostly perpendicular to c.", "The spectrum has no gap wider than 6 cm⁻¹.", "The forces are those of its calculated antiferromagnetic order at 0 K.", "The remaining notes are on the crystal's structure and ground state.", "Without a U, the gap in r²SCAN of a compound with moments on an open d shell can be several times too narrow."]}, "run_times": {"this_property": ["r²SCAN single point, 96 runs (spin-polarised): from 31 s (40 atoms, 4×4×4 k-mesh) to 11 min (80 atoms, 32 k-points) on 16 vCPUs, summing to 4.4 h.", "PBEsol+U single point, 2 runs (40 atoms, spin-polarised): 10 s (3×3×3 k-mesh) and 28 s (81 k-points) on 16 vCPUs (AMD EPYC).", "PBEsol+U relaxation (40 atoms, 3×3×3 k-mesh, spin-polarised, 7 steps): 16 s on 16 vCPUs (AMD EPYC).", "PBEsol+U single point with band energies, 2 runs (40 atoms, 81 k-points, spin-polarised): 45 s (bands at 30 k-points) and 45 s (bands at 36 k-points) on 16 vCPUs (AMD EPYC).", "PBEsol+U DFPT permittivity and Born charges with their ground state (40 atoms, 50 k-points, further k-points of its own for the field's response, spin-polarised): 2.5 min on 16 vCPUs (AMD EPYC).", "phonopy, phonon spectrum and thermal properties from given force constants (20 atoms): 6 s on 4 vCPUs (Intel Xeon).", "phonopy, phonon density of states from given force constants (20 atoms): 2 s on 4 vCPUs (Intel Xeon).", "phonopy, phonon dispersion from given force constants (20 atoms): 2 s on 4 vCPUs (Intel Xeon).", "Together these used 71 vCPU-hours."]}}